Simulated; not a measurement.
{"formula": "Ag2CuPt2O6", "space_group": "C2/m", "property": "magnetic ground state among collinear orders", "method": {"name": "r²SCAN", "program": "dft", "known_error": "On insulators without a U in our tests, it told rightly whether a magnet has a net moment or is an antiferromagnet in 124 of 135, missed measured ordered moments by 0.4 μB on average, and gave an order to 9 of 22 that really have none. Its competing phases and elements may have used any of our builds. Put on one zero, their energies agreed within 0.13 meV per atom in nine of ten, but about one magnetic run in fifty ended in another state."}, "notes": ["The moments are spins alone, and a site's is that within a sphere whose radius is about 0.4 of its atom's shortest bond.", "A label such as O1 counts that element's sites, in the structure's order.", "The values with spin–orbit coupling rest on a further run, with no atom moved and the spins started along c. All the others leave it out.", "r²SCAN binds monovalent Cu in oxides too weakly against divalent Cu and the metal, by about 0.1 eV for each Cu atom in our test against measurement. So it makes Cu₂O unstable against CuO and Cu, though the real one is stable."], "caution": "Some of these results are doubtful; see the notes after them.", "values": {"magnetic_order": "antiferromagnetic", "kind_of_order_is_decided_in_this_method": true, "net_moment_μB_per_formula_unit": 0.0, "site_moments_μB": {"Cu": [0.67, -0.67], "O1": [0.1, -0.1]}, "with_spin_orbit": {"sizes_of_spin_moments_μB": {"Cu": 0.67}}, "without_it_on_the_same_k_points": {"sizes_of_spin_moments_μB": {"Cu": 0.67}}, "list_of_orders": [{"order": "the ground state's order (spins opposed in all of the Cu–Cu pairs at 5.28 Å, half at 5.40 Å and all at 6.49 Å)", "energy_meV_per_magnetic_atom": -1.8}, {"order": "spins opposed in all of the Cu–Cu pairs at 5.28 Å, half at 5.40 Å and none at 6.49 Å", "energy_meV_per_magnetic_atom": -1.6}, {"order": "spins opposed in none of the Cu–Cu pairs at 5.28 Å, all at 5.40 Å and all at 6.49 Å", "energy_meV_per_magnetic_atom": -0.4}, {"order": "spins opposed in none of the Cu–Cu pairs at 5.28 Å, none at 5.40 Å and all at 6.49 Å", "energy_meV_per_magnetic_atom": -0.4}, {"order": "parallel spins", "energy_meV_per_magnetic_atom": 0}]}, "structure": {"cell": {"a": 5.28, "b": 9.412, "c": 7.06, "beta": 118.54}, "sites": [["Ag", "4g", 0, 0.3208, 0], ["Cu", "2c", 0, 0, 0.5], ["Pt", "4h", 0, 0.3362, 0.5], ["O", "4i", 0.2317, 0, 0.3474], ["O", "8j", 0.2741, 0.1741, 0.6635]], "relaxed_in": "r²SCAN", "starting_structure": "a calculated one from the Alexandria database"}, "ground_state": {"method": "r²SCAN", "program": "dft", "energy_above_hull_meV_per_atom": 28}, "notes_on_the_results": {"notes": ["By their coarse meshes of k-points, the list's energies can be several meV off.", "The crystal's relaxation moved far from the starting structure.", "Spins are opposed in all of the Cu–Cu pairs at 5.28 Å and in half at 5.40 Å. The spins form alternating (110) layers, 4.2 Å apart.", "This is the lowest state found from 11 collinear starts. The list's distances and energies, per Cu, are from rougher runs with fewer k-points, on the structure relaxed from parallel spins. With the full k-points, and relaxed only where that promised a gain, this state lies 1.8 meV per Cu below parallel spins. Relaxing this order promised next to no gain, so its structure is the one to which the parallel start relaxed. The list leaves out further states, from +0.1 up.", "Without a U, the gap in r²SCAN of a compound with moments on an open d shell can be several times too narrow."]}}